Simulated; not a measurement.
{"formula": "MnIr3", "space_group": "Pmmn", "property": "electric field gradients and quadrupole couplings", "method": {"name": "r²SCAN", "program": "dft", "known_error": "These runs use the DFT code's usual PAW data, as the ground state did."}, "notes": ["The gradients are for atoms at rest. Vzz is the tensor's principal value of largest size. A coupling is the size of eQVzz/h, for the isotope's tabulated quadrupole moment Q (Stone, IAEA, INDC(NDS)-0833, 2021). A site's number counts its element's sites in the structure's order.", "Spin–orbit coupling is left out, which can move the gradients at and beside Ir. In our tests it moved some heavy elements' by next to nothing, and Bi's in Bi₂Se₃ by over half.", "The gradients are those of the magnetic state, whose order, uneven filling of the orbitals or slight distortion can give a site a gradient or an asymmetry that the structure's symmetry forbids. Where it makes a site's atoms differ, the largest is given. An NQR line leaves out the hyperfine field of that order, which would split it.", "The remaining notes are on the crystal's structure and ground state.", "r²SCAN can give a metal moments that are too large, or that the real one lacks, and can choose the wrong order."], "caution": "Some of these results are doubtful; see the notes after them.", "values": {"sites": {"Mn": {"Vzz_1e21_V_per_m2": -0.54, "asymmetry": 0.28, "isotope": "55Mn", "quadrupole_coupling_size_MHz": 4.31, "highest_NQR_line_MHz": 1.27}, "Ir1": {"Vzz_1e21_V_per_m2": -4.13, "asymmetry": 0.59, "Vzz_axis": "along a", "isotope": "191Ir", "quadrupole_coupling_size_MHz": 81.5, "highest_NQR_line_MHz": 43.0}, "Ir2": {"Vzz_1e21_V_per_m2": 3.61, "asymmetry": 0.59, "Vzz_axis": "along its bonds to Ir and Mn", "isotope": "191Ir", "quadrupole_coupling_size_MHz": 71.2, "highest_NQR_line_MHz": 37.6}}}, "structure": {"origin_choice": 2, "cell": {"a": 4.351, "b": 5.449, "c": 4.696}, "sites": [["Mn", "2a", 0.25, 0.25, 0.1649], ["Ir", "2b", 0.25, 0.75, 0.1635], ["Ir", "4e", 0.25, 0.5011, 0.6679]], "relaxed_in": "r²SCAN", "starting_structure": "a calculated one from the Alexandria database"}, "ground_state": {"method": "r²SCAN", "program": "dft", "energy_above_hull_meV_per_atom": 58, "magnetic_order": "antiferromagnetic"}, "notes_on_the_results": {"notes": ["By Löwdin's projections in the DFT code, Ir1's d orbitals hold 7.91 electrons, and dxy + dx²−y² − (dxz + dyz)/2 − dz² is +0.01, with z along the axis of Vzz; Ir2's d orbitals hold 7.94 electrons, and dxy + dx²−y² − (dxz + dyz)/2 − dz² is −0.01, with z along the axis of Vzz. These counts move charge from anions to cations, so they compare only between sites with like neighbours, and to about 0.03 electron. A positive imbalance makes Vzz more positive, but uneven p orbitals, which aren't counted, often outweigh it.", "The gradient at Ir1 and Ir2 is less sure than the known error says.", "At Mn, a coarser mesh of k-points may change the gradient by up to a quarter, or by 0.04 × 10²¹ V/m² where it is small.", "The remaining notes are on the crystal's structure and ground state.", "Another structure of this formula, one built by analogy with a form of FeIr₃, in space group I4/mmm, lies 42 meV per atom below the crystal."]}, "run_times": {"this_property": ["r²SCAN single point with electric field gradients (16 atoms, 880 k-points, spin-polarised): 2.5 min on 16 vCPUs (Intel Xeon).", "r²SCAN single point with electric field gradients on a coarser k-mesh as a check (16 atoms, 392 k-points, spin-polarised): 54 s on 16 vCPUs (Intel Xeon).", "r²SCAN single point (16 atoms, 432 k-points, spin-polarised): 45 s on 16 vCPUs (AMD EPYC).", "Together these used 66 vCPU-minutes."]}}